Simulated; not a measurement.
{"formula": "SrCuSn4", "space_group": "P2_1/m", "property": "orbital make-up of the electronic states", "method": {"name": "r²SCAN, with Löwdin's projections of the states", "program": "our DFT code", "known_error": "In our tests on 61 crystals, our DFT code and VASP agreed within 0.05 eV on a centre and 1 point on a share nine times in ten, but another choice of orbitals often changes a share by 10 to 60% of itself, and typically moves a centre by 0.1 eV, or by 0.3 for an early metal's d and 0.7 for a metal's p."}, "notes": ["Our DFT code projects the states on free atoms' orbitals, made orthogonal by Löwdin's method, and our own script averages over energy, so counts and shares are approximate.", "A shell's centre is the mean energy of the middle 80% of its filled states, over all its element's atoms, and its marks are the means around their 10% and 90% points. Its count includes its share of the bonds, so a formally empty shell has one too.", "Energies are from the Fermi level, and states are counted down to −12 eV, or −17 for Sn 5s and Sn 5p. A shell may have gaps between its marks, so its centre is a mean and needn't be a level. Weight in a distant band can pull a mark far out, and the centre too.", "Densities of states are of both spins, and are converged to about 5%, except beside narrow peaks and in dips. Those at the Fermi level are averaged over about 0.1 eV, so beside a steep edge they take in its tail.", "The rest of the states lies in shells that aren't named, such as most elements' outer s, or in no orbital, as between the atoms. Most metals' empty p shells aren't projected on, so their neighbours' counts and shares take in part of that weight.", "The empty d shell of Sr is projected on for the shares, and not for the counts.", "The d shell of Sr is wide enough to take in part of the neighbours' states, so its weight at the Fermi level can be too high.", "These states are calculated without spin–orbit coupling, which would split Sn 5p.", "The remaining notes are on the crystal's structure and ground state.", "r²SCAN puts grey tin, the reference for Sn, about 0.1 eV per atom too far below white tin, the metal (against the real difference in Mehl et al., arXiv:2010.07168). So a metal's formation energy can be about 0.1 eV too high for each Sn atom, as our fit to measured intermetallics also finds, with a wide scatter. That changes its energy above the hull only where elemental Sn is a competing phase."], "caution": "The crystal's structure or ground state is in some doubt; see the notes after the results.", "values": {"filled_shells": {"Cu 3d": {"electrons_per_atom": 9.7, "centre_eV": -3.51, "lower_mark_eV": -4.2, "upper_mark_eV": -2.6}, "Sn 5s": {"electrons_per_atom": 1.6, "centre_eV": -6.91, "lower_mark_eV": -9.7, "upper_mark_eV": -2.1}, "Sn 5p": {"electrons_per_atom": 2.8, "centre_eV": -2.72, "lower_mark_eV": -7.1, "upper_mark_eV": -0.5}}, "states_at_the_fermi_level_per_eV_per_atom": 0.43, "mean_states_per_eV_per_atom_in_ranges_from_the_fermi_level": {"−1.5 to 0 eV": 0.49, "−0.3 to 0 eV": 0.5, "0 to 0.3 eV": 0.36, "0 to 1.5 eV": 0.34}, "shares_at_the_fermi_level_percent": {"Sn 5p": 70, "Sr 4d": 11, "Sn 5s": 10, "Cu 3d": 4, "the rest": 5}, "states_at_the_fermi_level_per_eV_per_atom_of_its_element": {"Sr 4d": 0.28, "Cu 3d": 0.098, "Sn 5s": 0.065, "Sn 5p": 0.45}}, "structure": {"cell": {"a": 4.361, "b": 6.748, "c": 10.906, "beta": 101.37}, "sites": [["Sr", "2e", 0.3911, 0.25, 0.7836], ["Cu", "2e", 0.696, 0.25, 0.3909], ["Sn", "2a", 0, 0, 0], ["Sn", "2e", 0.5703, 0.25, 0.1407], ["Sn", "4f", 0.1991, 0.0178, 0.3972]], "relaxed_in": "r²SCAN", "starting_structure": "a calculated one from the Alexandria database"}, "ground_state": {"method": "r²SCAN", "program": "our DFT code", "energy_above_hull_meV_per_atom": 84, "magnetic_order": "none"}, "notes_on_the_results": {"notes": ["Within 1.5 eV of the Fermi level the density of states, per eV and atom and averaged over about 0.1 eV, is highest (0.56) at −1.40 eV. Within 1.5 eV of the Fermi level it is lowest (0.29) at +0.45 eV.", "The remaining notes are on the crystal's structure and ground state.", "The crystal's relaxation moved far from the starting structure.", "The crystal's structure is within 0.1 Å of space group Cmcm."]}, "run_times": {"this_property": ["Our DFT code, r²SCAN single point with density of states, 2 runs (12 atoms, 192 k-points, 900-point k-mesh for the density of states): 56 to 60 s each on 16 vCPUs (AMD EPYC).", "Of these, the runs added for the analysis of the shells (methods run: r²SCAN) used 16 vCPU-minutes.", "Of these, the runs added for the analysis of the Fermi level (methods run: r²SCAN) used 15 vCPU-minutes.", "A calculation may also rest on runs that weren't added for it."]}}